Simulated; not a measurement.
{"formula": "HfCrSi", "space_group": "Pnma", "property": "plasma frequency and Fermi velocity", "method": {"name": "r²SCAN", "program": "The DFT code and BoltzTraP2 26.3.1", "known_error": "In our tests on 28 metals, its plasma frequencies missed the measured ones by 13% in the median and were mostly too high, most of all in the magnets Fe and FeSn, at 1.7 and 2.6 times the measured."}, "notes": ["BoltzTraP2 interpolated the bands from 196 irreducible k-points. The sums over the Fermi surface are at 300 K, without spin–orbit coupling. The plasma frequency is Drude's, unscreened. All electrons are taken to have one mean free path λ, which isn't calculated. Correlations that make electrons heavier are left out.", "These are the figures of the magnetic order that is given, and can change much with that order.", "The remaining notes are on the crystal's structure and ground state.", "r²SCAN puts the magnetic metals Cr, Fe and Co too low in energy beside many of their compounds, so one that has been made can seem unstable, most of all where that element is among its competing phases.", "r²SCAN can give a metal moments that are too large, or that the real one lacks, and can choose the wrong order.", "r²SCAN's large moments on Cr made several metals' volumes over 5% too large in our tests."], "caution": "The crystal's structure or ground state is in some doubt; see the notes after the results.", "values": {"plasma_frequency_eV": 2.83, "rms_fermi_velocity_1e5_m_per_s": 2.98, "resistivity_times_mean_free_path_1e-16_ohm_m2": 20.5, "lowest_plasma_frequency_eV": 1.25, "highest_plasma_frequency_eV": 4.45, "resistivity_times_mean_free_path_along_best_axis_1e-16_ohm_m2": 9.12, "resistivity_times_mean_free_path_along_worst_axis_1e-16_ohm_m2": 71.5}, "structure": {"cell": {"a": 6.634, "b": 3.645, "c": 7.854}, "sites": [["Hf", "4c", 0.034, 0.25, 0.1701], ["Cr", "4c", 0.1316, 0.25, 0.5587], ["Si", "4c", 0.2624, 0.25, 0.8638]], "relaxed_in": "r²SCAN", "starting_structure": "a calculated one from the Materials Project"}, "ground_state": {"method": "r²SCAN", "program": "dft", "energy_above_hull_meV_per_atom": 11, "magnetic_order": "antiferromagnetic"}, "notes_on_the_results": {"notes": ["The plasma frequency is 4.45 eV along b, 1.62 along c and 1.25 along a, with a root mean square of 2.83.", "The resistivity times λ is 9.12 × 10⁻¹⁶ Ω m² along b, 43.6 along c and 71.5 along a, with a harmonic mean of 20.5.", "The remaining notes are on the crystal's structure and ground state.", "The crystal lies 11 meV per atom above another structure of this formula, one built by analogy with a form of HfVSi, in space group P4/nmm."]}, "run_times": {"this_property": ["r²SCAN single point with band energies, 3 runs (12 atoms, 480 k-points, spin-polarised): from 49 s (bands at 75 k-points) to 2.9 min (bands at 196 k-points) on 16 vCPUs, summing to 4.8 min.", "BoltzTraP2, band interpolation and Boltzmann transport, 2 runs (12 atoms, 12 bands): 3 s (75 irreducible k-points) and 3 s (196 irreducible k-points) on 4 vCPUs (AMD EPYC).", "Together these used 77 vCPU-minutes."]}}